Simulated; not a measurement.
{"formula": "MgTe", "space_group": "P6_3mc", "property": "an insulator's gap by self-consistent GW, the same whatever the starting functional", "method": {"name": "QSGW, starting from the crystal as relaxed in r²SCAN+rVV10", "program": "VASP 6.6.1; our DFT code", "as_run": ["QSGW, by VASP on top of our DFT code's G₀W₀, on the structure that r²SCAN+rVV10 relaxed in our DFT code, without spin–orbit coupling or phonons. Starting from HSE06, the levels and orbitals are iterated in both G and the screening."], "by_quantity": ["band gap, least direct gap: QSGW"], "in_general": "Quasiparticle self-consistent GW iterates the levels and orbitals until they reproduce themselves, so it doesn't depend on the starting functional. Its screening lacks the attraction between electrons and holes and is too weak, so its gaps were 0.55 eV wider than measured ones on average over 154 crystals (Großmann and colleagues, 2025). Spin–orbit coupling and phonons, which both narrow gaps, are left out. Our DFT code calculates the first step and VASP the further cycles. Our own scripts extrapolate the first step in plane waves and k-points, add the cycles' change, corrected for their coarse mesh, and interpolate onto denser bands."}, "notes": ["QSGW, by VASP on top of our DFT code's G₀W₀, on the structure that r²SCAN+rVV10 relaxed in our DFT code, without spin–orbit coupling or phonons. Starting from HSE06, the levels and orbitals are iterated in both G and the screening.", "Spin–orbit coupling on Te can narrow the gap by tenths of an eV or more where its p or d states form a band edge, above all a degenerate one."], "structure": {"cell": {"a": 4.559, "c": 7.426}, "sites": [["Mg", "2b", "1/3", "2/3", 0], ["Te", "2b", "1/3", "2/3", 0.3762]], "relaxed_in": "r²SCAN+rVV10", "starting_structure": "a measured one from the Crystallography Open Database"}, "values": {"band_gap_by_QSGW_in_eV": 4.63, "least_direct_gap_by_QSGW_in_eV": 4.63}, "notes_on_the_results": {"notes": ["Band gap by QSGW: 4.63 eV, direct, at Γ.", "Between the two edge states HSE06 gives a gap of 3.38 eV, one step of GW from it gives 4.21 and QSGW gives 4.63."], "on_the_method": {"caveats": ["The numerical error is about ±0.09 eV, its largest part from the first step's extrapolations."], "uncertainty_of_the_calculation": {"band gap": "0.09 eV"}}}, "run_times": {"this_calculation": ["Our DFT code, G₀W₀@HSE06 quasiparticle energies with their ground state, 2 runs (4 atoms, 330 bands, 100 eV screening cutoff): 91 s (32 k-points) and 3.4 min (4×4×4 k-mesh) on 4 vCPUs (AMD EPYC).", "Our DFT code, G₀W₀@r²SCAN quasiparticle energies with their ground state, 4 runs (4 atoms, 2×2×2 k-mesh): from 13 s (353 bands, 105 eV screening cutoff) to 3.5 min (1,299 bands, 260 eV screening cutoff) on 4 vCPUs, summing to 5.8 min.", "Our DFT code, r²SCAN+rVV10 single point with band energies (4 atoms, 75 k-points, bands at 8 k-points): 4 s on 4 vCPUs (AMD EPYC)."]}}